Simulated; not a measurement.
{"formula": "La4ZnIn2", "space_group": "R-3m", "property": "orbital make-up of the electronic states", "method": {"name": "r²SCAN, with Löwdin's projections of the states", "program": "our DFT code", "known_error": "In our tests on 61 crystals, our DFT code and VASP agreed within 0.05 eV on a centre and 1 point on a share nine times in ten, but another choice of orbitals often changes a share by 10 to 60% of itself, and typically moves a centre by 0.1 eV, or by 0.3 for an early metal's d and 0.7 for a metal's p."}, "notes": ["Our DFT code projects the states on free atoms' orbitals, made orthogonal by Löwdin's method, and our own script averages over energy, so counts and shares are approximate.", "A shell's centre is the mean energy of the middle 80% of its filled states, over all its element's atoms, and its marks are the means around their 10% and 90% points. Its count includes its share of the bonds, so a formally empty shell has one too.", "In our tests against measurement (in arXiv:1505.05245 and arXiv:2007.11150), r²SCAN put the d states of Zn and Cd 1.6 to 3.2 eV too high.", "Energies are from the Fermi level, and states are counted down to −12 eV, or −17 for La 5d, Zn 3d, In 5s and In 5p. A shell may have gaps between its marks, so its centre is a mean and needn't be a level. Weight in a distant band can pull a mark far out, and the centre too.", "Densities of states are of both spins, and are converged to about 5%, except beside narrow peaks and in dips. Those at the Fermi level are averaged over about 0.1 eV, so beside a steep edge they take in its tail.", "The rest of the states lies in shells that aren't named, such as most elements' outer s, or in no orbital, as between the atoms. Most metals' empty p shells aren't projected on, so their neighbours' counts and shares take in part of that weight.", "The d shell of La is wide enough to take in part of the neighbours' states, so its weight in the filled states and at the Fermi level can be too high.", "The f shell of La is empty in the free atom, so its count is mixed in from other states, and its weight in the filled states and at the Fermi level depends much on the projection.", "These states are calculated without spin–orbit coupling, which would split In 5p."], "caution": "The crystal's structure or ground state is in some doubt; see the notes after the results.", "structure": {"cell": {"a": 5.478, "c": 26.758}, "sites": [["La", "6c", 0, 0, 0.1245], ["La", "6c", 0, 0, 0.3753], ["Zn", "3a", 0, 0, 0], ["In", "6c", 0, 0, 0.2498]], "relaxed_in": "r²SCAN", "starting_structure": "a calculated one from the Alexandria database"}, "values": {"filled_shells": {"La 5d": {"electrons_per_atom": 2.2, "centre_eV": -1.37, "lower_mark_eV": -4.7, "upper_mark_eV": -0.2}, "La 4f": {"electrons_per_atom": 0.1, "centre_eV": -0.83, "lower_mark_eV": -3.0, "upper_mark_eV": -0.2}, "Zn 3d": {"electrons_per_atom": 10.0, "centre_eV": -7.24, "lower_mark_eV": -7.3, "upper_mark_eV": -7.2}, "In 5s": {"electrons_per_atom": 1.2, "centre_eV": -5.28, "lower_mark_eV": -5.8, "upper_mark_eV": -4.4}, "In 5p": {"electrons_per_atom": 2.3, "centre_eV": -1.16, "lower_mark_eV": -2.4, "upper_mark_eV": -0.3}}, "states_at_the_fermi_level_per_eV_per_atom": 0.73, "mean_states_per_eV_per_atom_in_ranges_from_the_fermi_level": {"−1.5 to 0 eV": 1.01, "−0.3 to 0 eV": 1.02, "0 to 0.3 eV": 0.87, "0 to 1.5 eV": 1.23}, "shares_at_the_fermi_level_percent": {"La 5d": 68, "In 5p": 20, "La 4f": 5, "In 5s": 1, "the rest": 6}, "states_at_the_fermi_level_per_eV_per_atom_of_its_element": {"La 5d": 0.88, "La 4f": 0.064, "Zn 3d": 0.004, "In 5s": 0.016, "In 5p": 0.51}}, "ground_state": {"method": "r²SCAN", "program": "our DFT code", "energy_above_hull_meV_per_atom": 97, "magnetic_order": "antiferromagnetic", "kind_of_order_is_decided_in_this_method": false}, "notes_on_the_results": {"notes": ["Within 1.5 eV of the Fermi level the density of states, per eV and atom and averaged over about 0.1 eV, is highest (2.21) at the upper end of that range. Within 1.5 eV of the Fermi level it is lowest (0.72) at the lower end of that range.", "The remaining notes are on the crystal's structure and ground state.", "The magnetic order is undecided, since the lowest states are too close to rank with confidence. DFT often gives a metal weak moments that the real one lacks, so this one's may not be real."]}, "run_times": {"this_property": ["Our DFT code, r²SCAN single point with density of states (14 atoms, 8×8×8 k-mesh, 14×14×14 k-mesh for the density of states, spin-polarised): 12 min on 16 vCPUs (Intel Xeon)."]}}